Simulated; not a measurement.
{"formula": "RhPt3In2", "space_group": "Pmc2_1", "property": "relaxed structure and formation energy", "method": {"name": "r²SCAN", "program": "our DFT code", "known_error": "On alloys and other crystals with few anions or none in our tests, it missed measured formation enthalpies by 0.05 eV per atom and volumes by 1.5% on average. Its competing phases and elements may have used any of our builds. Put on one zero, their energies agreed within 0.13 meV per atom in nine of ten, but about one magnetic run in fifty ended in another state."}, "notes": ["A learned potential took the relaxation's first steps, and DFT finished it. No distortion of lower symmetry was looked for, except any that an order of spins or orbitals brings, so the crystal may be unstable against one.", "The values with spin–orbit coupling rest on a further run, with no atom moved. All the others leave it out. In our tests on six compounds, our DFT code and VASP differed by 0.01 eV per atom on average in the coupling's effect on the formation energy.", "The hull is built from a list of measured and predicted phases of these elements, in the same method. Most of those were relaxed by a learned potential and then loosely by DFT, which in a few left the potential's cell as it was.", "In our tests the cohesive energies of 22 transition metals missed by 0.4 eV per atom on average, and a compound carries its elements' errors in proportion.", "The states at the Fermi level are averaged over about 0.1 eV.", "A label such as Pt1 counts that element's sites, in the structure's order.", "The formation energy is relative to fcc Rh, fcc Pt and tetragonal In.", "Our list of phases has no other structure of this formula, so none was compared."], "structure": {"cell": {"a": 4.091, "b": 8.392, "c": 5.747}, "sites": [["Rh", "2a", 0, 0.0163, 0], ["Pt", "2a", 0, 0.3256, 0.452], ["Pt", "2b", 0.5, 0.1704, 0.7253], ["Pt", "2b", 0.5, 0.488, 0.1838], ["In", "2a", 0, 0.3426, 0.9346], ["In", "2b", 0.5, 0.1507, 0.247]], "relaxed_in": "r²SCAN", "before_relaxation": {"source": "a calculated one from the Alexandria database", "space_group": "Pmc2_1", "cell": {"a": 4.102, "b": 8.499, "c": 5.81}, "sites": [["Rh", "2a", 0, 0.0154, 0], ["Pt", "2a", 0, 0.3264, 0.455], ["Pt", "2b", 0.5, 0.1701, 0.7262], ["Pt", "2b", 0.5, 0.4878, 0.1862], ["In", "2a", 0, 0.3422, 0.9368], ["In", "2b", 0.5, 0.1508, 0.2484]]}}, "values": {"formation_energy_eV_per_atom": -0.42, "energy_above_hull_meV_per_atom": 66, "cohesive_energy_eV_per_atom": 4.97, "band_gap_eV": 0.0, "states_at_fermi_level_per_eV_per_atom": 0.58, "unenhanced_sommerfeld_coefficient_mJ_per_K2_per_mol_of_atoms": 1.36, "density_g_per_cm3": 15.45, "volume_Å3_per_atom": 16.44, "magnetic_order": "none", "formation_energy_with_spin_orbit_eV_per_atom": -0.392, "band_gap_with_spin_orbit_eV": 0.0, "states_at_fermi_level_with_spin_orbit_per_eV_per_atom": 0.58, "dimensions_of_bonding": 3, "is_polar": true, "nearest_neighbours_Å": {"Pt–In": 2.7, "Rh–In": 2.73}, "neighbours": {"Rh": "5 In (2 at 2.73, 1 at 2.76 and 2 at 2.87 Å), 5 Pt (3 at 2.88 and 2 at 2.89 Å) and 2 Rh at 2.89 Å [cuboctahedron]", "Pt1": "5 In (3 at 2.78, 1 at 2.79 and 1 at 2.98 Å), 1 Rh at 2.88 Å and 6 Pt (2 at 2.89 and 4 at 2.90 Å) [cuboctahedron]", "Pt2": "5 In at 2.70 to 3.00 Å, 3 Pt (1 at 2.88 and 2 at 2.89 Å) and 4 Rh (2 at 2.88 and 2 at 2.89 Å) [cuboctahedron]", "Pt3": "5 In (2 at 2.78, 1 at 2.85 and 2 at 2.88 Å) and 7 Pt (3 at 2.88 and 4 at 2.90 Å) [cuboctahedron]", "In1": "1 Rh at 2.76 Å, 9 Pt at 2.78 to 2.98 Å and 2 In at 3.16 Å [cuboctahedron]", "In2": "6 Pt at 2.70 to 3.00 Å, 4 Rh (2 at 2.73 and 2 at 2.87 Å) and 2 In at 3.16 Å [cuboctahedron]"}, "lowest_mixture_of_other_formulas": [{"formula": "Pt3In2", "space_group": "P6_3/mmc", "share_of_atoms": 0.833, "formation_energy_eV_per_atom": -0.583, "structure_is_from": "the Materials Project"}, {"formula": "Rh", "share_of_atoms": 0.167}], "energy_above_that_mixture_meV_per_atom": 66}, "notes_on_the_results": {"notes": ["No lower state came from starting with parallel or opposed spins."]}, "run_times": {"relaxation_and_ground_state": ["The learned potential PET-MAD, first guess at the structure, which DFT may not use (12 atoms): 12 s on 4 vCPUs (AMD EPYC).", "Our DFT code, r²SCAN single point, 9 runs (12 atoms): from 28 s (200 k-points, light settings) to 77 s (432 k-points) on 4 vCPUs (Intel Xeon), summing to 6.9 min.", "Our DFT code, r²SCAN single point, 5 runs (spin-polarised, light settings): from 25 s (12 atoms, 168 k-points) to 69 s (24 atoms, 100 k-points) on 16 vCPUs, summing to 3.8 min.", "Our DFT code, r²SCAN relaxation (12 atoms, 210 k-points, 5 steps): 40 s on 16 vCPUs (Intel Xeon).", "Our DFT code, r²SCAN single point with band energies (12 atoms, 210 k-points, bands at 212 k-points): 57 s on 16 vCPUs (Intel Xeon).", "Our DFT code, r²SCAN single point with density of states (12 atoms, 108 k-points, 864-point k-mesh for the density of states): 19 s on 16 vCPUs (Intel Xeon).", "Our DFT code, r²SCAN+SOC single point with density of states (12 atoms, 108 k-points, 864-point k-mesh for the density of states): 85 s on 16 vCPUs (Intel Xeon).", "Together these used 2.4 vCPU-hours."]}}